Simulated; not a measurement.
{"material": "amorphous SiO₂/largely crystalline HfO₂ with an oxide layer of 75% Li and 25% Al", "family": "dipole layers between amorphous silica and largely crystalline hafnia", "design": {"dopant": "Al", "codopant": "Li", "share": 75}, "added_cations_1e14_per_cm2": {"Al": 1.81, "Li": 5.44}, "method": "Learned potentials made this structure. NEP89 quenched the two films, and PET-MAD relaxed them, and then, with every mass set to 25 u, melted the middle of the stack at 5000 K, held it at 3200 K for 4.5 ps, cooled it to 1400 K in 9 ps and then to 100 K, and relaxed it. r²SCAN at 500 eV (PAW, Γ point, dipole correction) then relaxed it for up to 12 steps, towards 0.12 eV/Å. Atoms tagged 0 stayed where the potentials put them, and those tagged 2 moved as one body. The undoped stacks' and crystalline oxides' values were calculated beforehand in the DFT code, with the same PAW files. A threshold shift is the vacuum step of a blank, which is the same stack with a layer of HfO₂, less this stack's.", "check_against_measurements": "This method missed its check: for six elements, differences between mean shifts were 0.32 V off, where 0.25 was allowed and predicting no change gives 0.44. That supports a large change's direction, and not its size. The other quantities are unchecked. Measured with Al alone, in other stacks: +40 mV for each 10¹⁴/cm² (Suarez-Segovia et al., IEEE Electron Device Letters), and +0.12 V for 0.56 nm of its oxide (Zheng et al., IEEE Transactions on Electron Devices, 2022). No measured shift was compared for Li.", "limits": "There is no silicon channel, gate metal or fixed charge, and the layer was put at the interface by hand. The potentials have no explicit long-range electrostatics. PET-MAD's energies favour large dipoles more than r²SCAN's do, so it probably exaggerates differences between layers. The slab's free faces can set its gap. The melt's height is fixed by an assumed volume for each oxide, which the added thickness mostly repeats.", "note": "This is one small glass. Its step scatters from glass to glass by 0.6 to 1.2 V, depending on the layer, so only the mean of many is a prediction. A state's shares are as the DFT code divides it among the atoms, and another division would give other shares.", "zero_of_the_shifts": "The blank only adds HfO₂ to HfO₂, which should shift nothing, yet its vacuum step lies 0.26 ± 0.05 V from that of the stack with no layer, for an unknown cause. So the zero of these shifts is unsure by about that much, and those from the blank were mostly more negative than the measured ones.", "threshold_shift_of_all_cells_V": {"mean": -0.633, "standard_error": 0.081, "cells": 126, "mean_from_the_stack_with_no_layer": -0.372}, "r2SCAN": {"vacuum_step_hafnia_less_silica_eV": -1.174, "slab_gap_eV": 4.177, "highest_filled_state_shares": {"O": 0.95, "Si": 0.0, "Hf": 0.04, "Al": 0.0, "Li": 0.0}, "lowest_empty_state_shares": {"O": 0.38, "Si": 0.0, "Hf": 0.61, "Al": 0.0, "Li": 0.0}, "threshold_shift_V": -1.212, "largest_force_left_eV_per_angstrom": 0.102, "dopants": {"Al": {"effective_coordination_number": 3.97, "oxygen_bond_angstrom": 1.765, "share_of_its_oxygens_on_Si": 0.75, "share_of_its_oxygens_on_Hf": 0.25}, "Li": {"effective_coordination_number": 2.52, "oxygen_bond_angstrom": 1.96, "share_of_its_oxygens_on_Si": 0.86, "share_of_its_oxygens_on_Hf": 0.36}}, "Si_O_Si_bridges": 38, "oxygens_on_one_Si": 20, "O_O_bonds": 0}, "structure_from_the_learned_potentials": {"cell_angstrom": [10.5, 10.5, 28.0], "elements": "O Si Si Si O O O Si O O O Si Si O Si O Si Si Si O Si O O Si O O O Si Si O O O O O Si O O Si O O Si O O O O Si O O Si O O O O Si O Si O O O Si Si O O Si O O O O O O O O Hf O O Hf O O O O Hf O O Hf Hf O Hf O O O Hf O Hf O O O O O Hf O Hf O O O Hf O O Hf O O Hf Hf O O Hf O O O O Hf Hf O O O O Hf O Hf O O Hf O O O Hf O O O Hf O Hf O O Hf Al O Li Li Al Li O O O O O Li Li Li", "tags": "11100011111001000110111001011001110001011000001100101011000001110010000121212211121221122211111221212111221211112122221122111122221211222222112111111111111111", "positions_angstrom": [[4.6, 4.078, 12.567], [3.52, 4.377, 11.433], [6.345, 7.436, 9.329], [1.159, 3.825, 6.106], [6.919, 7.622, 6.122], [6.469, 1.469, 6.343], [10.428, 4.143, 10.07], [0.508, 3.703, 11.55], [10.442, 2.276, 12.151], [0.752, 0.089, 10.968], [1.168, 7.496, 12.4], [8.874, 3.632, 6.431], [10.361, 4.846, 8.607], [7.216, 1.239, 15.925], [3.841, 4.795, 5.91], [1.033, 4.197, 7.693], [7.846, 0.888, 7.02], [8.221, 1.364, 10.01], [4.202, 9.533, 10.266], [4.77, 3.497, 5.511], [7.364, 6.388, 11.979], [7.23, 2.494, 10.465], [9.676, 1.895, 17.953], [8.081, 8.376, 7.005], [1.217, 0.791, 8.342], [10.251, 7.313, 17.352], [1.856, 8.238, 7.523], [0.282, 8.775, 17.902], [0.239, 0.134, 9.407], [8.982, 2.022, 6.725], [10.392, 9.069, 8.975], [5.539, 8.608, 10.073], [3.11, 8.516, 10.936], [3.602, 7.436, 13.365], [2.26, 1.358, 7.24], [3.602, 4.779, 7.509], [3.718, 9.927, 8.733], [10.041, 0.65, 12.006], [2.317, 4.683, 5.317], [4.365, 0.393, 11.075], [6.221, 0.939, 14.679], [7.567, 8.204, 8.565], [1.594, 2.268, 6.091], [10.159, 4.002, 5.48], [4.715, 6.122, 5.588], [6.066, 3.047, 6.394], [2.168, 3.392, 11.461], [8.553, 0.402, 11.333], [0.318, 7.854, 7.999], [0.245, 6.421, 8.772], [9.783, 1.475, 9.512], [8.157, 9.908, 6.464], [4.605, 3.672, 16.886], [4.162, 3.597, 8.451], [0.189, 4.864, 12.585], [2.712, 7.36, 12.007], [7.372, 3.883, 5.87], [3.384, 2.216, 8.052], [7.768, 0.681, 8.606], [3.17, 9.232, 7.357], [5.41, 7.195, 6.598], [4.251, 3.949, 10.005], [6.65, 6.267, 10.45], [3.308, 0.363, 15.641], [5.585, 6.609, 8.113], [2.811, 0.039, 6.463], [4.734, 1.229, 15.492], [9.612, 7.793, 6.878], [8.996, 4.578, 7.754], [4.389, 8.449, 6.666], [5.712, 3.369, 7.966], [9.463, 6.98, 14.16], [4.2, 0.042, 22.254], [4.28, 8.57, 18.74], [5.673, 0.043, 20.869], [4.129, 10.493, 18.872], [2.908, 8.8, 22.626], [8.193, 7.042, 20.675], [6.296, 2.11, 13.538], [9.398, 9.079, 18.708], [8.384, 5.578, 15.026], [8.196, 3.542, 20.676], [4.346, 5.481, 18.504], [4.2, 3.543, 22.257], [6.784, 5.296, 21.161], [2.186, 6.66, 16.735], [0.686, 5.367, 17.196], [5.668, 7.044, 20.867], [0.101, 1.792, 22.677], [0.101, 8.794, 22.679], [5.883, 2.131, 17.27], [9.628, 5.192, 18.604], [8.595, 3.462, 18.602], [7.22, 1.84, 19.059], [1.81, 5.31, 19.025], [2.947, 0.044, 20.668], [5.348, 8.792, 22.682], [1.533, 8.579, 18.938], [9.452, 3.542, 22.257], [7.429, 4.888, 12.681], [1.534, 5.297, 21.155], [1.839, 1.849, 19.06], [0.474, 10.007, 16.903], [7.214, 3.68, 17.24], [1.538, 1.795, 21.154], [0.416, 7.046, 20.864], [5.905, 0.09, 17.879], [6.788, 1.793, 21.162], [1.99, 1.251, 15.295], [1.69, 3.514, 17.097], [5.194, 8.134, 14.349], [3.1, 7.046, 18.512], [5.672, 3.544, 20.87], [7.002, 5.52, 18.981], [1.537, 8.795, 21.152], [0.421, 0.044, 20.863], [0.099, 5.294, 22.68], [5.346, 5.294, 22.683], [4.512, 2.063, 18.856], [3.221, 3.65, 18.5], [9.45, 7.044, 22.257], [8.198, 0.037, 20.676], [6.518, 7.282, 13.049], [7.064, 8.652, 19.066], [7.708, 6.504, 16.665], [7.841, 10.419, 18.568], [2.945, 3.545, 20.673], [9.455, 0.041, 22.256], [8.159, 5.296, 22.63], [8.161, 1.795, 22.631], [1.072, 1.466, 17.287], [2.905, 5.299, 22.626], [6.203, 9.913, 14.189], [9.847, 4.634, 15.868], [6.786, 8.793, 21.16], [2.941, 7.053, 20.671], [0.42, 3.546, 20.864], [2.909, 1.796, 22.625], [4.197, 7.045, 22.255], [5.349, 1.793, 22.683], [8.411, 6.983, 18.554], [3.02, 0.322, 17.267], [8.159, 8.793, 22.633], [5.84, 5.384, 17.017], [10.232, 6.561, 12.6], [6.454, 4.71, 15.023], [5.898, 1.468, 11.634], [0.646, 1.45, 14.097], [6.114, 3.909, 13.473], [2.496, 7.726, 15.127], [3.558, 9.394, 15.068], [5.145, 7.004, 15.967], [10.157, 0.029, 13.446], [8.839, 6.896, 11.603], [3.02, 5.896, 11.315], [9.443, 8.954, 14.066], [2.714, 1.3, 11.149], [6.647, 4.101, 9.846]]}, "structure_after_r2SCAN": {"cell_angstrom": [10.5, 10.5, 28.0], "elements": "O Si Si Si O O O Si O O O Si Si O Si O Si Si Si O Si O O Si O O O Si Si O O O O O Si O O Si O O Si O O O O Si O O Si O O O O Si O Si O O O Si Si O O Si O O O O O O O O Hf O O Hf O O O O Hf O O Hf Hf O Hf O O O Hf O Hf O O O O O Hf O Hf O O O Hf O O Hf O O Hf Hf O O Hf O O O O Hf Hf O O O O Hf O Hf O O Hf O O O Hf O O O Hf O Hf O O Hf Al O Li Li Al Li O O O O O Li Li Li", "tags": "11100011111001000110111001011001110001011000001100101011000001110010000121212211121221122211111221212111221211112122221122111122221211222222112111111111111111", "positions_angstrom": [[4.578, 4.157, 12.516], [3.482, 4.392, 11.389], [6.344, 7.44, 9.315], [1.159, 3.825, 6.106], [6.919, 7.622, 6.122], [6.469, 1.469, 6.343], [10.411, 4.14, 10.062], [0.501, 3.723, 11.536], [10.408, 2.303, 12.133], [0.736, 0.106, 10.968], [1.232, 7.53, 12.464], [8.874, 3.632, 6.431], [10.361, 4.846, 8.607], [7.272, 1.34, 15.75], [3.841, 4.795, 5.91], [1.033, 4.197, 7.693], [7.846, 0.888, 7.02], [8.227, 1.392, 9.988], [4.195, 9.52, 10.249], [4.77, 3.497, 5.511], [7.45, 6.438, 11.898], [7.242, 2.536, 10.419], [9.692, 2.02, 17.656], [8.081, 8.376, 7.005], [1.217, 0.791, 8.342], [10.238, 7.485, 17.038], [1.856, 8.238, 7.523], [0.29, 8.948, 17.563], [0.233, 0.138, 9.398], [8.982, 2.022, 6.725], [10.392, 9.069, 8.975], [5.528, 8.586, 10.083], [3.052, 8.512, 10.836], [3.72, 7.437, 13.202], [2.26, 1.358, 7.24], [3.602, 4.779, 7.509], [3.718, 9.927, 8.733], [10.01, 0.667, 11.987], [2.317, 4.683, 5.317], [4.354, 0.352, 11.103], [6.294, 1.031, 14.493], [7.567, 8.204, 8.565], [1.594, 2.268, 6.091], [10.159, 4.002, 5.48], [4.715, 6.122, 5.588], [6.066, 3.047, 6.394], [2.149, 3.395, 11.448], [8.534, 0.421, 11.307], [0.318, 7.854, 7.999], [0.245, 6.421, 8.772], [9.788, 1.487, 9.496], [8.157, 9.908, 6.464], [4.588, 3.832, 16.627], [4.162, 3.597, 8.451], [0.202, 4.899, 12.559], [2.734, 7.361, 11.928], [7.372, 3.883, 5.87], [3.384, 2.216, 8.052], [7.768, 0.681, 8.606], [3.17, 9.232, 7.357], [5.41, 7.195, 6.598], [4.244, 3.95, 9.995], [6.69, 6.262, 10.408], [3.33, 0.518, 15.333], [5.585, 6.609, 8.113], [2.811, 0.039, 6.463], [4.781, 1.356, 15.238], [9.612, 7.793, 6.878], [8.996, 4.578, 7.754], [4.389, 8.449, 6.666], [5.712, 3.369, 7.966], [9.493, 7.021, 14.075], [4.203, 0.218, 21.93], [4.292, 8.732, 18.486], [5.675, 0.219, 20.545], [4.126, 10.652, 18.568], [2.91, 8.976, 22.302], [8.195, 7.217, 20.35], [6.374, 2.205, 13.36], [9.416, 9.292, 18.364], [8.348, 5.604, 14.826], [8.198, 3.718, 20.352], [4.324, 5.636, 18.259], [4.203, 3.718, 21.932], [6.787, 5.471, 20.836], [2.168, 6.824, 16.412], [0.677, 5.528, 16.918], [5.67, 7.22, 20.542], [0.104, 1.968, 22.353], [0.103, 8.97, 22.355], [5.878, 2.31, 17.019], [9.629, 5.388, 18.35], [8.64, 3.628, 18.269], [7.239, 2.024, 18.741], [1.797, 5.492, 18.7], [2.949, 0.219, 20.344], [5.351, 8.967, 22.358], [1.534, 8.746, 18.606], [9.455, 3.718, 21.933], [7.512, 4.937, 12.604], [1.536, 5.473, 20.831], [1.85, 1.989, 18.74], [0.503, 10.151, 16.532], [7.212, 3.853, 16.965], [1.54, 1.97, 20.829], [0.419, 7.222, 20.54], [5.888, 0.262, 17.61], [6.79, 1.968, 20.838], [2.038, 1.437, 14.971], [1.685, 3.67, 16.8], [5.247, 8.254, 14.185], [3.112, 7.228, 18.178], [5.675, 3.72, 20.545], [6.992, 5.705, 18.683], [1.539, 8.971, 20.828], [0.424, 0.22, 20.539], [0.101, 5.47, 22.355], [5.348, 5.47, 22.358], [4.511, 2.228, 18.583], [3.215, 3.814, 18.198], [9.453, 7.219, 21.932], [8.201, 0.212, 20.352], [6.622, 7.336, 12.97], [7.089, 8.828, 18.738], [7.695, 6.644, 16.393], [7.85, 10.608, 18.226], [2.947, 3.721, 20.348], [9.458, 0.216, 21.931], [8.161, 5.471, 22.306], [8.164, 1.971, 22.307], [1.088, 1.627, 16.978], [2.907, 5.475, 22.302], [6.285, 10.008, 14.014], [9.76, 4.64, 15.746], [6.788, 8.969, 20.835], [2.943, 7.228, 20.346], [0.422, 3.721, 20.54], [2.911, 1.972, 22.301], [4.2, 7.221, 21.93], [5.351, 1.968, 22.358], [8.416, 7.175, 18.244], [3.025, 0.455, 16.952], [8.161, 8.968, 22.308], [5.83, 5.554, 16.806], [10.276, 6.603, 12.544], [6.371, 4.852, 14.835], [5.882, 1.49, 11.535], [0.556, 1.628, 13.96], [6.12, 3.986, 13.328], [2.477, 7.866, 14.792], [3.569, 9.558, 14.724], [5.12, 7.218, 15.846], [10.148, 0.088, 13.438], [8.924, 6.913, 11.488], [2.948, 5.897, 11.216], [9.681, 8.969, 14.183], [2.635, 1.136, 11.268], [6.668, 4.15, 9.787]]}, "run_times": ["melt and quench of 2 cells with the learned potential PET-MAD, 64 runs (158 atoms): 1,994 to 8,509 s each on 4 vCPUs (AMD EPYC, Intel Xeon).", "r²SCAN relaxation, 126 runs (158 atoms): 89 to 1,089 s each on 16 vCPUs (AMD EPYC, Intel Xeon).", "HSE06 single point, 4 runs (158 atoms): 384 to 628 s each on 16 vCPUs (AMD EPYC, Intel Xeon)."]}